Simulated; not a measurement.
{"formula": "BaPd2GeSe4", "space_group": "I-42m", "property": "orbital make-up of the electronic states", "method": {"name": "r²SCAN+rVV10, with Löwdin's projections of the states", "program": "our DFT code", "known_error": "In our tests on 61 crystals, our DFT code and VASP agreed within 0.05 eV on a centre and 1 point on a share nine times in ten, but another choice of orbitals often changes a share by 10 to 60% of itself, and typically moves a centre by 0.1 eV, or by 0.3 for an early metal's d and 0.7 for a metal's p."}, "notes": ["Our DFT code projects the states on free atoms' orbitals, made orthogonal by Löwdin's method, and our own script averages over energy, so counts and shares are approximate.", "A shell's centre is the mean energy of the middle 80% of its filled states, over all its element's atoms, and its marks are the means around their 10% and 90% points. Its count includes its share of the bonds, so a formally empty shell has one too.", "Energies are from the Fermi level, and states are counted down to −12 eV, or −17 for Ba 5p, Ge 4s, Ge 4p and Se 4p. A shell may have gaps between its marks, so its centre is a mean and needn't be a level. Weight in a distant band can pull a mark far out, and the centre too.", "Densities of states are of both spins, and are converged to about 5%, except beside narrow peaks and in dips. Those at the Fermi level are averaged over about 0.1 eV, so beside a steep edge they take in its tail.", "The rest of the states lies in shells that aren't named, such as most elements' outer s, or in no orbital, as between the atoms. Most metals' empty p shells aren't projected on, so their neighbours' counts and shares take in part of that weight.", "The empty d shell of Ba is projected on for the shares, and not for the counts.", "The d shell of Ba is wide enough to take in part of the neighbours' states, so its weight at the Fermi level can be too high.", "These states are calculated without spin–orbit coupling, which would split Ba 5p and Se 4p."], "values": {"filled_shells": {"Ba 5p": {"electrons_per_atom": 6.0, "centre_eV": -12.99, "lower_mark_eV": -14.2, "upper_mark_eV": -12.3}, "Pd 4d": {"electrons_per_atom": 9.2, "centre_eV": -2.34, "lower_mark_eV": -4.5, "upper_mark_eV": -1.1}, "Ge 4s": {"electrons_per_atom": 1.4, "centre_eV": -9.86, "lower_mark_eV": -15.0, "upper_mark_eV": -4.6}, "Ge 4p": {"electrons_per_atom": 2.2, "centre_eV": null, "lower_mark_eV": null, "upper_mark_eV": -2.1}, "Se 4p": {"electrons_per_atom": 4.6, "centre_eV": -3.67, "lower_mark_eV": -6.2, "upper_mark_eV": -1.2}}, "states_at_the_fermi_level_per_eV_per_atom": 0.2, "mean_states_per_eV_per_atom_in_ranges_from_the_fermi_level": {"−1.5 to 0 eV": 0.6, "−0.3 to 0 eV": 0.36, "0 to 0.3 eV": 0.19, "0 to 1.5 eV": 0.29}, "shares_at_the_fermi_level_percent": {"Pd 4d": 41, "Se 4p": 40, "Ge 4p": 4, "Ba 5d": 3, "Ge 4s": 2, "the rest": 10}, "states_at_the_fermi_level_per_eV_per_atom_of_its_element": {"Ba 5d": 0.049, "Pd 4d": 0.33, "Ge 4s": 0.034, "Ge 4p": 0.062, "Se 4p": 0.16}}, "structure": {"cell": {"a": 6.881, "c": 8.168}, "sites": [["Ba", "2a", 0, 0, 0], ["Pd", "4d", 0, 0.5, 0.25], ["Ge", "2b", 0, 0, 0.5], ["Se", "8i", 0.1981, 0.1981, 0.3234]], "relaxed_in": "r²SCAN+rVV10", "starting_structure": "a calculated one from the Alexandria database"}, "ground_state": {"method": "r²SCAN+rVV10", "program": "our DFT code", "energy_above_hull_meV_per_atom": 118, "magnetic_order": "none"}, "notes_on_the_results": {"notes": ["Part of Ge 4p lies far down, among the s bands, which pull its lower mark down to −14.1 eV, and can pull its centre too, which comes out at −6.21 eV, so neither is given as a value.", "Within 1.5 eV of the Fermi level the density of states, per eV and atom and averaged over about 0.1 eV, is highest (1.39) at the lower end of that range. Within 1.5 eV of the Fermi level it is lowest (0.11) at +0.95 eV."]}, "run_times": {"this_property": ["Our DFT code, r²SCAN+rVV10 single point with density of states, 2 runs (8 atoms, 7×7×7 k-mesh, 14×14×14 k-mesh for the density of states): 21 to 24 s each on 16 vCPUs (AMD EPYC).", "Of these, the runs added for the analysis of the shells (methods run: r²SCAN+rVV10) used 5.6 vCPU-minutes.", "Of these, the runs added for the analysis of the Fermi level (methods run: r²SCAN+rVV10) used 6.4 vCPU-minutes.", "A calculation may also rest on runs that weren't added for it."]}}